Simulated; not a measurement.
{"formula": "Sc4AsTe3", "space_group": "Cmmm", "property": "electron–phonon coupling and superconductivity", "method": {"name": "Harmonic phonons and their coupling to the electrons by linear response in r²SCAN, without spin–orbit coupling, and then the isotropic Eliashberg equations, with an assumed μ* of 0.13, the conventional value (arXiv:cond-mat/9604124), which we take at the phonons' root mean square energy", "program": "dft", "known_error": "In our tests on 39 superconductors it gave 0.3 to 5.5 times the measured transition temperature, and typically 1.3 times, on 20 its λ was typically 1.5 times the value inferred from experiment, and a few metals that hardly superconduct, or don't, got transitions of up to 12 K."}, "notes": ["The mesh of phonons stands for a supercell 12 Å wide. The electrons' smearing of 0.4 eV, with which the phonons were calculated, can hide a weak charge-density wave. For the sums over the Fermi surface, the phonons and their coupling were interpolated onto a much denser mesh.", "A transition temperature of zero means that none was found down to 0.1 K."], "caution": "Some of these results are doubtful; see the notes after them.", "structure": {"cell": {"a": 8.269, "b": 11.612, "c": 4.052}, "sites": [["Sc", "4g", 0.2818, 0, 0], ["Sc", "4j", 0, 0.2705, 0.5], ["As", "2c", 0.5, 0, 0.5], ["Te", "2d", 0, 0, 0.5], ["Te", "4e", 0.25, 0.25, 0]], "relaxed_in": "r²SCAN", "starting_structure": "a calculated one from the Alexandria database"}, "values": {"electron_phonon_coupling_lambda": 0.31, "lambda_by_the_element_that_moves": {"Sc": 0.18, "As": 0.03, "Te": 0.11}, "three_lowest_branches_share_of_lambda_percent": 15, "most_strongly_coupled_share_of_the_zone_that_gives_half_of_lambda_percent": 46, "superconducting_temperature_K": 0.0, "superconducting_temperature_at_other_mu_star_K": {"0.10": 0.11, "0.16": 0}, "superconducting_temperature_anisotropic_K": 0.0, "sommerfeld_coefficient_with_phonon_enhancement_mJ_per_K2_per_mol_of_formula_units": 14, "states_of_both_spins_at_fermi_level_per_eV_per_atom": 0.56, "plasma_energy_eV": 3.0, "root_mean_square_fermi_speed_1e6_m_per_s": 0.38, "coupling_weighted_logarithmic_mean_phonon_energy_meV": 16, "coupling_weighted_root_mean_square_phonon_energy_meV": 18, "lambda_times_mean_square_phonon_energy_meV2": 110, "phonon_energy_below_which_half_of_lambda_lies_meV": 19, "highest_phonon_energy_meV": 32}, "ground_state": {"method": "r²SCAN", "program": "dft", "energy_above_hull_meV_per_atom": 49, "magnetic_order": "none"}, "notes_on_the_results": {"notes": ["With an eighth of the points on the mesh for the Fermi surface, λ comes out within 1%. The full mesh's density of states is within 3% of the converged one. The phonons' own mesh wasn't refined. The phonons were calculated directly at none of the wavevectors that would double the primitive cell, so an instability there could be missed."]}, "run_times": {"this_property": ["r²SCAN single point (8 atoms, 54 k-points): 5 s on 4 vCPUs (AMD EPYC 9R45).", "r²SCAN single point (8 atoms, 432 k-points): 4 s on 16 vCPUs (AMD EPYC).", "r²SCAN relaxation (8 atoms, 224 k-points, 4 steps): 14 s on 4 vCPUs (Intel Xeon 6975P-C).", "r²SCAN DFPT electron–phonon coupling with its ground state, Boltzmann resistivity and Eliashberg equations (8 atoms, 243 k-points, 9-point q-mesh, 4,608-point fine k- and q-mesh): 15 min on 60 vCPUs (Intel Xeon).", "Together these used 15 vCPU-hours."]}}